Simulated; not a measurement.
{"formula": "Ba2CeThP4", "space_group": "P2/m", "property": "band gap", "method": {"name": "HSE06, without phonons or spin–orbit coupling, but for the values that name the coupling", "program": "dft", "known_error": "In our three tests on gaps that end in an empty f level, HSE06 without spin–orbit coupling lay 0 to 1.1 eV above the measured optical gap."}, "notes": ["The change that spin–orbit coupling makes to the gap is from HSE06 made self-consistent with it.", "Coordinates of k are in the reciprocal axes of the conventional cell.", "The remaining notes are on the crystal's structure and ground state.", "r²SCAN leaves the 4f electron of trivalent Ce at the Fermi level, which can make an insulator a metal. A partly filled 4f shell has several states in r²SCAN, and a calculation can end in one that is up to 0.1 eV per atom above the lowest."], "caution": "The crystal's structure or ground state is in some doubt; see the notes after the results.", "values": {"band_gap_eV": 0.87, "gap_type": "indirect, but nearly direct", "valence_top_at": "Γ", "conduction_bottom_at": "zone-boundary point k = (0.5, 0.5, −0.5)", "least_direct_gap_eV": 0.89, "least_direct_gap_at": "Γ", "band_gap_with_spin_orbit_eV": 0.81, "least_direct_gap_with_spin_orbit_eV": 0.83}, "structure": {"cell": {"a": 7.441, "b": 4.298, "c": 7.727, "beta": 108.75}, "sites": [["Ba", "1a", 0, 0, 0], ["Ba", "1e", 0.5, 0.5, 0], ["Ce", "1f", 0, 0.5, 0.5], ["Th", "1g", 0.5, 0, 0.5], ["P", "2m", 0.2322, 0, 0.7061], ["P", "2n", 0.2606, 0.5, 0.2906]], "relaxed_in": "r²SCAN+rVV10", "starting_structure": "a calculated one from the Alexandria database"}, "ground_state": {"method": "r²SCAN+rVV10", "program": "dft", "energy_above_hull_meV_per_atom": 20, "band_gap_eV": 0.69, "band_gap_with_spin_orbit_eV": 0.63, "magnetic_order": "none"}, "notes_on_the_results": {"notes": ["The remaining notes are on the crystal's structure and ground state.", "Its Ce comes out tetravalent, with no moment, which is doubtful in a compound without N, O, F or Cl: in our tests Ce was trivalent in all 30 such compounds that had a gap and a measured structure, though most of their formulas ask for that. So the real crystal, if it exists, may have moments on Ce, and then a narrower gap or none, whatever the method's usual error."]}, "run_times": {"this_property": ["HSE06 single point with band energies (8 atoms, 72 k-points, bands at 6 k-points): 86 s on 16 vCPUs (AMD EPYC).", "HSE06 single point (8 atoms, 16 k-points): 18 s on 16 vCPUs (AMD EPYC).", "HSE06+SOC single point (8 atoms, 16 k-points): 4.5 min on 16 vCPUs (Intel Xeon).", "Together these used 1.7 vCPU-hours."]}}